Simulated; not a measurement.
{"formula": "CaV4O4(PO4)4", "space_group": "P-1", "property": "refractive index and optical absorption", "method": {"name": "r²SCAN+U by independent particles, moved to HSE06's gap, without excitons, local fields, phonons or spin–orbit coupling", "program": "dft", "known_error": "We have no test on magnets, and in our tests on 54 other crystals with direct gaps over 1.2 eV, it missed the refractive index measured below the gap by 3% on average."}, "notes": ["HSE06 can hold up moments and open a false gap in a compound that is really a metal, as many with one d electron or a mixed valence are.", "The onsets share the error of HSE06's gap. In our tests on seven magnetic oxides of Ti or V, HSE06's gap was 0.9 to 2.2 eV wider than the measured one.", "Coordinates of k are in the reciprocal axes of the conventional cell.", "The remaining notes are on the crystal's structure and ground state.", "r²SCAN+U can choose the wrong magnetic order, or give one to a crystal that really has none.", "A U can give moments to a compound with one d electron that really has none, as it does the metal SrVO₃, and VO₂, whose ions really pair."], "caution": "Some of these results are doubtful; see the notes after them.", "values": {"refractive_index_at_long_wavelengths": 2.31, "electronic_permittivity": 5.43, "refractive_index_at_589_nm": 1.78, "refractive_index_at_589_nm_by_polarisation": {"at 26° from b": 0.67, "at 52° from c": 2.24, "at 30° from a": 2.43}, "birefringence_at_long_wavelengths": 0.641, "birefringence_at_589_nm": 1.767, "abbe_number": null, "onset_of_direct_absorption_at_1_per_μm_eV": 1.67, "onset_above_band_gap_eV": 0.15, "onset_of_direct_absorption_at_10_per_μm_eV": 1.72, "direct_absorption_at_589_nm_per_μm": 6.3, "efficiency_of_an_ideal_solar_cell_0.5_μm_thick_by_direct_absorption_percent": 25.8}, "structure": {"cell": {"a": 5.214, "b": 7.226, "c": 10.21, "alpha": 70.95, "beta": 76.1, "gamma": 69.73}, "sites": [["Ca", "1a", 0, 0, 0], ["V", "1b", 0, 0, 0.5], ["V", "1e", 0.5, 0.5, 0], ["V", "2i", 0.0746, 0.7043, 0.2836], ["P", "2i", 0.2963, 0.5777, 0.7097], ["P", "2i", 0.4239, 0.0364, 0.2193], ["O", "2i", 0.0062, 0.1946, 0.5736], ["O", "2i", 0.0951, 0.4948, 0.6732], ["O", "2i", 0.2233, 0.6487, 0.0965], ["O", "2i", 0.2211, 0.8073, 0.6377], ["O", "2i", 0.2476, 0.9404, 0.1753], ["O", "2i", 0.2603, 0.5446, 0.8692], ["O", "2i", 0.272, 0.0939, 0.7965], ["O", "2i", 0.3191, 0.0383, 0.3732], ["O", "2i", 0.4009, 0.2507, 0.1202], ["O", "2i", 0.4087, 0.5233, 0.3483]], "relaxed_in": "r²SCAN+U (U = 1 eV on V)", "starting_structure": "a calculated one from the Alexandria database"}, "ground_state": {"method": "r²SCAN+U", "program": "dft", "energy_above_hull_meV_per_atom": 81, "magnetic_order": "ferromagnetic", "kind_of_order_is_decided_in_this_method": false}, "notes_on_the_results": {"notes": ["Every transition is moved up by 1.23 eV, which makes the least direct gap 1.67 eV, as in HSE06. The band gap in HSE06 is 1.52 eV, and without phonons nothing is absorbed between the two.", "The transition across r²SCAN+U's least direct gap, at the zone-boundary point k = (0.5, 0, 0.5), is weak: its Kane energy 2|p|²/m is 0.18 eV, as a mean over polarisations. The first transition at that point whose mean Kane energy is 1 eV or more lies 2.60 eV higher. But absorption is strong just above that gap, so the transition across the least direct gap doesn't describe the edge.", "Some polarisation reaches 1 per μm at 1.67 eV, and at 1.91 eV all of them do, a spread of 0.24 eV. The first polarisation lies at 19° from b and the last at 53° from b, 71° apart.", "Up to 9 eV, the mean ε₂, smoothed by 0.1 eV, has peaks of 5.8 at 1.8 eV and 6.7 at 4.2 eV.", "Light of 589 nm lies above the direct gap, so the index there is the real part of a complex one, which we haven't tested and which can change fast with the wavelength. The mean index doesn't rise from 656 nm to 486, where it is 2.43 and 2.13, so it has no Abbe number.", "The mean indices, the absorption, its onsets and the efficiency are from n and k averaged over the three principal polarisations, whose permittivities are the eigenvalues of the complex tensor. The electronic permittivity is the mean of those eigenvalues in the static limit, and so needn't be the mean index squared. At 589 nm the three polarisations have indices of 0.67, 2.24 and 2.43, and coefficients 4πk/λ of 9.7, 3.2 and 6.0 per μm. The onsets that are given for single polarisations are for linear ones, which needn't be these. Where the polarisations differ much, a real film or powder can be far from their mean, depending on its grains' size and orientation. Strong transitions at lower photon energies push at least one polarisation's ε₁ near or below zero there. Local fields and those transitions' lifetimes would move and weaken that resonance, so the values at this wavelength are only rough.", "Sunlight (AM1.5G) offers 28.4 mA/cm² above the band gap of 1.52 eV, of which a film 500 nm thick on a mirror, with no reflection at its front, absorbs 23.0 by direct transitions. With only the radiative loss of a perfect absorber with that gap, a film's efficiency would be 25.8%. That is as uncertain as the absorption near the edge.", "The shift exceeds the gap that it corrects, so the strength of the absorption near the edge is uncertain. Where that absorption is strong, the index is uncertain too, even at long wavelengths. In a magnet one shift for all transitions is crude, and those within an ion's own shell, which colour many such crystals, are missing.", "The remaining notes are on the crystal's structure and ground state.", "The magnetic order is undecided, since the lowest states are too close to rank with confidence."]}, "run_times": {"this_property": ["HSE06 single point with band energies (29 atoms, 24 k-points, bands at 4 k-points, spin-polarised): 74 s on 16 vCPUs (AMD EPYC).", "r²SCAN+U single point with independent-particle optics (29 atoms, 120 k-points, 60-point k-mesh for the optics, 205 bands, k·p interpolation between the k-points, spin-polarised): 1.9 min on 16 vCPUs (AMD EPYC).", "r²SCAN+U single point with independent-particle optics (29 atoms, 120 k-points, 1 k-point for the optics, 58 empty bands, spin-polarised): 1.7 min on 16 vCPUs (AMD EPYC).", "Together these used 78 vCPU-minutes."]}}